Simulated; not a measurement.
{"formula": "BaNb2O6", "space_group": "Pmma", "property": "Seebeck coefficient against doping and temperature", "of": {"carriers": "holes"}, "method": {"name": "Boltzmann equation at a constant relaxation time, on r²SCAN's bands with spin–orbit coupling", "program": "The DFT code and BoltzTraP2 26.3.1", "known_error": "In our only tests with gaps over 1 eV in r²SCAN, on three oxides and TiCoSb, whose gaps reach 2.2 eV, it fell short of all 14 measured coefficients, typically by a third. Our checks add no k-points between the lines that a note describes, so a value can occasionally be off by several times what they show, above all where many bands cross near an edge, as in a supercell."}, "notes": ["Each mass is that of one parabolic band with as many holes and the same conductivity or Seebeck coefficient.", "While one sign of carrier conducts, the coefficient depends on how the relaxation time changes with energy, and not on its length. The second set of values has scattering in proportion to the density of states, which in doped crystals missed measurements by more, nearly always falling short, and sometimes had the wrong sign.", "Doping only moves the Fermi level in the static crystal's bands, which is crude at 10²¹ per cm³. Phonon drag and polarons are left out, and whether the crystal can be so doped or so heated isn't calculated.", "The remaining notes are on the crystal's structure and ground state.", "A real form can lie above another if it is made at high pressure or temperature. DFT can also misrank two forms, as r²SCAN puts rutile above anatase, and hcp Co above bcc.", "The gap in r²SCAN is typically 20 to 30% too narrow, by our tests."], "caution": "Some of these results are doubtful; see the notes after them.", "structure": {"cell": {"a": 10.503, "b": 3.924, "c": 6.163}, "sites": [["Ba", "2e", 0.25, 0, 0.1831], ["Nb", "4j", 0.0774, 0.5, 0.7147], ["O", "2b", 0, 0.5, 0], ["O", "2f", 0.25, 0.5, 0.8437], ["O", "4i", 0.0845, 0, 0.7205], ["O", "4j", 0.1077, 0.5, 0.3969]], "relaxed_in": "r²SCAN", "starting_structure": "a calculated one from the Materials Project"}, "values": {"net_doping_per_cm3": [1e+18, 1e+19, 1e+20, 1e+21], "seebeck_coefficient_microvolt_per_K": {"300 K": [724, 526, 331, 149], "600 K": [795, 597, 398, 202], "900 K": [829, 631, 432, 234]}, "seebeck_coefficient_with_scattering_by_density_of_states_microvolt_per_K": {"300 K": [665, 468, 278, 146], "600 K": [781, 582, 386, 198], "900 K": [817, 619, 421, 223]}, "seebeck_coefficient_by_axis_microvolt_per_K": {"a": {"300 K": [null, null, null, null], "600 K": [null, null, null, null], "900 K": [null, null, null, null]}, "b": {"300 K": [736, 538, 342, 154], "600 K": [797, 599, 401, 202], "900 K": [828, 630, 431, 232]}, "c": {"300 K": [635, 437, 239, 42], "600 K": [725, 526, 330, 152], "900 K": [791, 592, 396, 212]}}, "conductivity_over_relaxation_time_1e18_per_ohm_m_s": {"300 K": [0.0085, 0.085, 0.84, 7.6], "600 K": [0.0077, 0.077, 0.76, 7.5], "900 K": [0.0075, 0.075, 0.75, 7.4]}, "conductivity_over_relaxation_time_by_axis_1e18_per_ohm_m_s": {"a": {"300 K": [null, null, null, null], "600 K": [null, null, null, null], "900 K": [null, null, null, null]}, "b": {"300 K": [0.023, 0.23, 2.3, 22], "600 K": [0.022, 0.22, 2.2, 21], "900 K": [0.021, 0.21, 2.1, 21]}, "c": {"300 K": [0.0024, 0.023, 0.22, 1.0], "600 K": [0.0011, 0.011, 0.1, 0.76], "900 K": [0.0008, 0.008, 0.079, 0.7]}}, "fermi_level_below_the_valence_band_top_eV": {"300 K": [-0.15, -0.09, -0.03, 0.05], "600 K": [-0.36, -0.24, -0.12, 0.02], "900 K": [-0.58, -0.4, -0.22, -0.02]}, "conductivity_mass_in_electron_masses": {"300 K": [3.3, 3.3, 3.4, 3.7], "600 K": [3.7, 3.7, 3.7, 3.8], "900 K": [3.8, 3.8, 3.8, 3.8]}, "seebeck_mass_in_electron_masses": {"300 K": [6.0, 6.0, 6.1, 6.0], "600 K": [5.2, 5.2, 5.1, 4.9], "900 K": [4.5, 4.5, 4.5, 4.3]}, "highest_power_factor_over_relaxation_time_1e10_W_per_m_K2_s": {"300 K": 17, "600 K": 30, "900 K": 41}, "doping_at_that_power_factor_per_cm3": {"300 K": 8e+20, "600 K": 1e+21, "900 K": 1e+21}, "seebeck_coefficient_at_that_power_factor_microvolt_per_K": {"300 K": 164, "600 K": 202, "900 K": 234}, "gap_of_these_bands_eV": 2.34}, "ground_state": {"method": "r²SCAN", "program": "dft", "energy_above_hull_meV_per_atom": 36, "magnetic_order": "none"}, "notes_on_the_results": {"notes": ["The bands have a gap of 2.34 eV, against a gap of 2.34 eV without spin–orbit coupling.", "Within 0.3 eV of their top, the valence bands have maxima at the zone-boundary point k = (0, 0.5, 0) (one valley), at the zone-boundary point k = (0.5, 0.5, 0) (one valley, 0.02 eV lower) and at a point near k = (0, 0.5, 0.28) (2 valleys, 0.14 eV lower). Here k is in the reciprocal axes of the conventional cell. Valleys with a barrier of under 15 meV between them count as one. Where two bands cross, the interpolation can make the crossing look like a valley.", "The sums count the calculated bands' states within 1.2 eV of the band edges, with BoltzTraP2's limit on the Fermi function's argument (fd._FD_XMAX) set to 60. For the second set, our script finds the mean squared velocity at each energy in bins of 0.005 meV, on up to eight randomly shifted k-meshes.", "BoltzTraP2 interpolated the bands from 400 k-points that symmetry leaves distinct, and misses further points near the edges by about 1 meV. The crystal's lattice planes lie up to 10.5 Å apart, so each k-point near a band edge was put on a line of 12 across the zone, at right angles to those planes. As a check, the sums were repeated with lines of half as many, and with a Fourier series that is smoother from one line to the next, each time with other random shifts. That changes the given tables of Seebeck coefficients and conductivities by 2% or less, with a coefficient's size taken as at least 86 μV/K and at most 500. Any that it changes by over 5%, or doesn't give, is null, as is an axis's coefficient wherever its conductivity is. So is any mass or power factor that rests on one, or itself changes by over 10%, or whose best doping isn't settled.", "The values without an axis are for grains of all orientations side by side. It can conduct under 5% as well along a and along c as it does at best, so the coefficient there is of little use.", "The highest power factor is sought among the dopings of 10¹⁷ to 10²¹ per cm³ that give the coefficient the carriers' own sign, and leave the Fermi level within 0.5 eV of the gap. At 600 and 900 K it is still rising at one of those limits.", "The remaining notes are on the crystal's structure and ground state.", "The crystal lies 36 meV per atom above another structure of this formula, a measured one (COD 1534920) in space group P2_1/c."]}, "run_times": {"this_property": ["r²SCAN+SOC single point with band energies, 4 runs (18 atoms, 40 k-points): from 23 s (bands at 36 k-points) to 64 s (bands at 165 k-points) on 16 vCPUs, summing to 3.0 min.", "BoltzTraP2, band interpolation and Boltzmann transport, 3 runs (18 atoms, 17 bands): from 12 s (400 irreducible k-points) to 16 s (257 irreducible k-points) on 4 vCPUs (AMD EPYC), summing to 42 s.", "BoltzTraP2, band interpolation and search for valleys (18 atoms, 17 bands, 241 irreducible k-points): 2 s on 4 vCPUs (AMD EPYC).", "Together these used 51 vCPU-minutes."]}}